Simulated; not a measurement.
{"film": "amorphous In–Zn oxide (In:Zn = 1:5)", "defect": "one added H", "method": "Plane-wave PAW DFT in VASP 6.6.1, with the potentials In_d, Ga_d_GW, Zn, O and H, at 450 eV, in a periodic amorphous cell of about 72 metal atoms, made self-consistent at the one k-point (¼, ¼, ¼). Each run begins with a rough one in PBEsol, which in a charged cell gives a BRMIX warning, as it starts from neutral atoms. Every run is a single point at a structure that r²SCAN relaxed in our DFT code, in a cell that a learned potential had quenched. A defect's structure is a minimum from a search about one site. It needn't be the lowest there, nor its charge the stable one. The cell has one defect for about 100 O, and a uniform background cancels any charge. Its O are matched to the perfect film's by the least movement, which also names any vacant site, and a distance from the defect is from the nearest of that site and its H. r²SCAN and LAK are meta-GGAs, and HSE06 is a screened hybrid. A shift is a core electron's binding energy, as XPS sees it, less its element's mean in the perfect cell. An initial-state shift has no hole, and is that of the depth of r²SCAN's 1s level, for the metals too. A shift with the hole comes from the cost in total energy of taking an electron from one atom's O 1s, In 3d, Ga 2p or Zn 2p shell and out of the cell, while the valence electrons relax, without spin, and the atoms and the other core electrons are held. That cost less the 1s level's depth is set against its mean over eight O, or two atoms of that metal, drawn at random from the perfect cell, and the difference is added to the initial-state shift. A defect's cell is aligned with the perfect one on the levels of the half of the atoms that lie furthest from the defect. The atoms described are any hydroxyl's O, the nearest metal to any H on metal and, where electrons are trapped, the nearby metal or pair of metals whose spheres gain most s electrons in r²SCAN. Beside an H, those must also match the metals that hold the electrons in our DFT code. If that leaves no O or no metal, the most changed one is added, which is that within 4 Å whose 1s level the defect moves most, up or down. In, Ga and Zn count as bonded to O within 2.65, 2.35 and 2.5 Å, and to H within 2.45, 2.2 and 2.25, and H to O within 1.3.", "film's_making": "The film is modelled by 6 cubic, periodic and stoichiometric cells of 150 atoms, with no surface and no hydrogen of their own. A learned potential cooled each from a melt, at 30 K/ps from 1,900 to 700 K, at no pressure. Most compositions were cooled more slowly, but those like this one then tend to crystallise. 2 more of this film's cells were dropped for beginning to crystallise. r²SCAN relaxed the cells to zero pressure, though a cube keeps a shear stress of about 1 GPa, and aged them: it put a vacancy (neutral, and +2) or a proton at each O, or a hydride beside each metal atom, relaxed, undid that and relaxed again, and kept any form that was over 0.04 eV lower with no O–O or metal–metal bond. A wider search can still find lower ones. A sputtered or ALD film isn't made so, and its structure may differ.", "known_errors": "An initial-state shift can have the wrong sign beside a defect: in our first 450 or so defects, r²SCAN's hole added 0.4 to 1.0 eV at a hydroxyl, and took 0.3 to 1.0 eV from a metal with trapped electrons, 0.2 ± 0.1 from a hydride's metal and 0.1 ± 0.2 from an O beside a vacancy. Beside a charged defect that was alone, with no free carriers, the shifts would be roughly 0.2 eV higher for each positive charge and lower for each negative one, which can be 100% of them, and that isn't added. The few drawn atoms leave the zero of the shifts with a hole unsure by about 0.04 eV, or 8% of a shift of 0.5 eV. In five defects' cells, a cutoff of 600 eV or four k-points moved r²SCAN's shifts by at most 0.01 eV, or 2% of their mean size. Between gases, such shifts were within about 5% of those of PySCF with all electrons, though each metal had only two or three gases. No larger cell was tried, and no second code has repeated a film.", "lab_check": "Against hydroxyls' measured O 1s shifts in eight crystalline hydroxides and oxyhydroxides, r²SCAN's were 14% (0.16 eV) off on average, mostly too small, which passes our bar of 25%. LAK's and HSE06's were 12% off. In amorphous InGaZnO₄, ZnGa₂O₄ and ZnAl₂O₄, seven separations of O 1s from a metal's line, less the same in that metal's own oxide, were 92% (0.23 eV) off in r²SCAN, which misses that bar, though the sources themselves scatter by 0.1 to 0.3 eV. The shifts of metal–metal bonds in GaSe and InSe had the right sign and were 33% too small, but are too few for a test. No shift at a vacancy or a hydride was checked.", "series": "XPS shifts: added H atoms in amorphous In–Zn oxide (In:Zn = 1:5)", "cell": {"name": "cell 1, site 141", "atoms_with_no_defect": "In12 Zn60 O78", "side_Å": 12.31, "film's_density_g/cm³": 5.92}, "charge": "+1", "hydrogen_is": "a hydroxyl", "atoms_within_4_Å_of_the_defect_or_described_below,_by_their_numbers_in_this_cell,_xyz_in_Å": "H 150: 0.00 0.00 0.00; O 110: 0.21 0.96 0.13; O 115: -0.39 -1.62 -0.63; Zn 25: -0.33 1.69 -1.66; O 141: 2.61 -0.64 -0.32; In 10: 2.42 1.35 0.29; Zn 22: -2.50 -0.87 -0.96; Zn 55: -0.35 2.22 1.68; In 2: 1.63 -2.36 0.44; O 86: -1.99 0.74 -2.07; Zn 52: -1.41 -2.66 0.78; O 119: -2.81 -1.37 1.11; O 84: -1.14 1.04 3.15; Zn 68: -2.65 0.09 2.33; O 96: 0.51 1.04 -3.35; O 140: 1.92 -1.59 2.59; In 5: 0.06 -2.66 -2.42; O 127: 1.56 3.00 1.22; O 133: 0.20 -3.39 1.63; O 95: 0.11 3.55 -1.37; Zn 19: 2.00 -0.16 -3.28", "about_this_form": ["The film doesn't go back once this defect is undone, so its changes include a lasting rearrangement."], "atoms": [{"line": "O 1s of atom 110", "is": "a hydroxyl's O", "neighbours_(and_how_many_O_each_metal_has)": "Zn at 2.01 Å (4 O), Zn at 2.08 Å (5 O), In at 2.25 Å (5 O); H at 0.991 Å", "from_the_defect_Å": 0.99, "in_the_perfect_film": "Zn at 1.98 Å (4 O), Zn at 1.98 Å (5 O), Zn at 2.10 Å (4 O), In at 2.22 Å (5 O)", "moved_from_there_Å": 0.84, "initial-state_shift_in_r²SCAN_eV": 0.77, "of_which_the_change_from_the_perfect_film_eV": 0.5, "shift_with_the_hole_eV": {"r²SCAN": 1.4, "LAK": 1.52, "HSE06": 1.44}}, {"line": "In 3d of atom 10", "is": "the most changed metal within 4 Å", "neighbours": "O at 2.08, 2.10, 2.14, 2.16 and 2.25 Å; nearest metal In at 3.16 Å", "from_the_defect_Å": 2.79, "in_the_perfect_film": "O at 2.04, 2.09, 2.09, 2.10 and 2.60 Å; nearest metal Zn at 2.92 Å", "moved_from_there_Å": 0.6, "initial-state_shift_in_r²SCAN_eV": -0.07, "of_which_the_change_from_the_perfect_film_eV": -0.2, "shift_with_the_hole_eV": {"r²SCAN": -0.05, "LAK": -0.06, "HSE06": -0.02}}], "other_atoms_within_4_Å": {"columns": "the atom (and its neighbours), its distance from the defect in Å, its initial-state shift in r²SCAN, and the change in that from the perfect film, in eV", "rows": ["O 115 (In2Zn2) 1.79 -0.12 -0.02", "Zn 25 (4 O) 2.39 -0.03 -0.14", "O 141 (In3) 2.70 -0.14 -0.46", "Zn 22 (5 O) 2.81 -0.26 -0.02", "Zn 55 (5 O) 2.81 0.07 0.08", "In 2 (6 O, was 5 O) 2.90 0.20 0.06", "O 86 (In2Zn2) 2.96 -0.14 0.09", "Zn 52 (4 O) 3.11 -0.17 -0.04", "O 119 (Zn4) 3.32 0.20 0.00", "O 84 (InZn3) 3.50 0.09 0.20", "Zn 68 (4 O) 3.53 0.28 -0.01", "O 96 (InZn3) 3.54 0.24 0.07", "O 140 (InZn3) 3.59 -0.39 -0.16", "In 5 (5 O) 3.60 -0.09 0.07", "O 127 (InZn3) 3.60 -0.04 -0.12", "O 133 (InZn3) 3.77 -0.06 -0.01", "O 95 (Zn4) 3.81 -0.11 0.00", "Zn 19 (4 O) 3.84 0.18 -0.01"]}, "initial-state_shifts_in_r²SCAN_of_the_cell's_77_O_other_than_a_hydroxyl's": {"mean_change_from_the_perfect_film_of_the_10_within_4_Å_eV": -0.04, "greatest_eV": {"here": 0.89, "at_the_same_sites_in_the_perfect_film": 1.0}, "number_over_+0.8_eV": {"here": 1, "at_the_same_sites_in_the_perfect_film": 1}}, "rough_addition_to_the_shifts_beside_the_defect_if_it_were_alone,_with_no_background_or_free_carriers,_as_a_point_charge_in_the_film's_calculated_static_permittivity_eV": 0.23, "mean_seconds_for_one_hole_on_16_vCPUs,_with_the_last_two_starting_from_r²SCAN's_orbitals": {"the start in PBEsol": 178, "r²SCAN": 260, "LAK": 442, "HSE06": 2203}, "run_times": ["r²SCAN ground state, with core levels and field gradients, in VASP, 2 runs (150 to 151 atoms): 357 to 479 s each on 16 vCPUs (AMD EPYC).", "single points with a core hole in r²SCAN, then LAK, then HSE06, in VASP, 2 runs (151 atoms): 2,120 to 4,047 s each on 16 vCPUs (AMD EPYC).", "LAK ground state, with core levels and field gradients, in VASP (151 atoms): 544 s on 16 vCPUs (Intel Xeon).", "HSE06 ground state, with core levels and field gradients, in VASP (151 atoms): 2,119 s on 16 vCPUs (AMD EPYC)."]}